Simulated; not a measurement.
{"film": "amorphous In–Hf–Zn oxide (In:Hf:Zn = 3:1:2)", "defect": "a proton", "series": "Protons in whole cells of amorphous oxides, from film to film", "method": "Plane-wave PAW DFT in our DFT code, at the one k-point (¼, ¼, ¼) and at the film's own fixed lattice. r²SCAN found the structures, with the middle of a smooth cutoff at 330 eV in the searches and then at 540 eV. HSE06, DD-PBE0 and HISS are single points at those structures, at 510 eV. DD-PBE0 has 1/ε∞ = 0.251 of exact exchange, by the film's calculated ε∞, and HISS is a double range-separated hybrid. An even number of electrons was relaxed without spin, and then tested for a lower magnetic state in r²SCAN, but not in the hybrids. \"HSE06, relaxed\" has each structure converged again in HSE06. The search alone was at the k-point (½, ½, ½). A site is named by the metals about its O in the perfect film. The proton was relaxed from three starts on every O, and from more on the lower ones, with no anneal of the film. The hydride was relaxed in holes throughout the cell, and again about the lowest. A minimum or a hop wasn't kept if its atoms that move over 0.5 Å are 20 or more, and form a chain across the cell, and so join their own images. A glass can relax for good when it's disturbed. So at low or limiting minima the defect was undone and the film relaxed, and any gain of over 0.05 eV was added back there, and at each minimum that is nearer to that film than to the first. That test can miss a gain, so a low site may still owe some of its depth to one. It can also find a gain that a form hadn't taken, which puts that form too high. At −1, H was also searched throughout the cell as a hydroxyl beside two electrons that metals trap, mostly by drawing two metals together as the O between them made way, or by making room for a lone pair on any Sn, Sb or Ge. That search was at (¼, ¼, ¼), and passed over any form whose undoing left the glass itself lower. Each such form has its own correction for images. It had no hops, so how fast it arises is unknown. The table's energies are r²SCAN single points at 540 eV on the search's structures. An O's lowest minimum may also be one that the search for hops came upon, and the low sites were searched hardest. The cell's lowest were relaxed again at 540 eV. A formation energy has the Fermi level at the same method's conduction edge, with the atoms at rest, counts O from ½O₂ and H from ½H₂, and has Kumagai and Oba's correction for a charge's images, as the mean over the cell's converged structures at that charge. The level is the Fermi level at which the lowest forms that were found at the two charges tie, wherever they lie in the cell. It's counted from that edge, so one in the gap is negative. Lengths, charges and harmonic wavenumbers are r²SCAN's. A metal counts as bonded to O and to H within 2.65 and 2.45 Å for In, 2.75 and 2.45 Å for Hf and 2.5 and 2.25 Å for Zn. A bond to O is broken or made if it passes that by 0.15 Å on both sides.", "film's_making": "The film is modelled by 6 cubic and periodic cells of 145 atoms, with no surface and no hydrogen of their own. They're fully oxidised (In at +3, Hf at +4, Zn at +2), so no cation dopes them, and they have no carriers. A learned potential cooled each from a melt, at 30 K/ps from 1,900 to 700 K, at no pressure. Its cations began mixed at random, and cells so small can't show whether they would separate. 1 more of this film's cells was dropped for beginning to crystallise. r²SCAN relaxed the cells to zero pressure, though a cube keeps a shear stress, mostly of 1 to 2 GPa, and aged them: it put a vacancy (neutral, and +2) or a proton at each O, or a hydride beside each metal atom, relaxed, undid that and relaxed again, and kept forms that were over 0.04 eV lower with no O–O or metal–metal bond. A wider search can still find lower ones. A sputtered or ALD film isn't made so, and its structure may differ.", "known_errors": "The following tests are of the same methods in amorphous In–Ga–Zn oxides, and not in this film. In six cells of different compositions, r²SCAN's search for the proton went on with more starts at every O and about 70% more hops, which lowered the lowest site in one, by 0.06 eV. An anneal by a learned potential, of 32 ps at up to 900 K, then led to a deeper site in two, by 0.12 and 0.18 eV (9 and 15% of the long-range barrier), or in all six, by up to 0.5, if changes that span the cell count. None of those cells was of lowered density. Some of a site's depth in a hybrid may be a gain of the film's that r²SCAN lacks. The remaining tests were of defects at single sites in such films. Forms in five compositions were relaxed again in cells eight times as large, in r²SCAN at the lower cutoff and with no new search. Some bare vacancies then gave their electrons to the band, and fell by 0.4 to 1.5 eV (30% of r²SCAN's gap or more), so the small cell can hold forms that a film wouldn't. They were all three neutral ones whose filled level lay within 0.3 eV of the conduction edge, three of 13 from there to 0.7, and seven of nine at +1 within 0.6, but none of 13 deeper forms. With electrons kept at the defect, 39 levels moved by 0.05 eV (root mean square; 4% of that gap), and 81 formation energies by 0.06, but 20 others, in which more than five atoms move over 0.5 Å, by 0.18 (15%). At the same structures, 16 r²SCAN levels differed in VASP by 0.04 eV, and 40 formation energies by 0.07 (root mean squares; 3 and 5% of the gap). From each method's conduction edge, 29 levels lay on average 0.57 eV higher in r²SCAN than in the RPA with G₀W₀'s edge, and 0.40 higher in HSE06 (19 and 14% of G₀W₀'s gap). DD-PBE0's and HISS's differed from the RPA's by 2 and 5% of it (root mean squares), though their gaps are 17% wider. Those tests were made before the hydroxyl was searched at −1. With about twice the starts its energy stayed within 0.05 eV at 17 of 24 sites, fell at six, by up to 0.3 eV (about 25% of r²SCAN's gap), and rose at one, by 0.4. A site then also starts from the whole cell's other minima, which lowered about one in eight, by a median of 0.3 eV and up to 1.2. Others may be missed by as much. In cells eight times as large, 20 forms with two electrons trapped beside one H were relaxed again too. Five of the nine whose filled level lay over r²SCAN's conduction edge or within 0.3 eV of it gave them to the band, but none of 11 deeper ones. With their electrons kept, their levels moved by 0.05 eV (root mean square; 3% of r²SCAN's gap). With the hydroxyl, 13 r²SCAN levels differed in VASP by 0.02 eV (2% of the gap), and 11 lay on average 0.57 eV over the RPA's, HSE06's 0.36 over, DD-PBE0's 0.04 under and HISS's 0.06 over (19, 12, 1 and 2% of G₀W₀'s gap). The correction for images puts its whole charge at the H, which by a model of two point charges lowers its level by about 0.02 eV. ", "lab_check": "Nothing that this method gives for defects in this film has been checked against measurements. Against six measured amorphous oxides with Sn or Mg, HSE06's gaps were on average 31% too narrow, and HISS's and DD-PBE0's 12 and 15% off (root mean squares). What follows is of the same method in oxides of In, Ga and Zn alone. We found no measured thermodynamic level or formation energy of this defect in an amorphous film, so those and their trends with composition are unchecked. r²SCAN and HSE06 make H a shallow donor in crystalline ZnO, In₂O₃ and β-Ga₂O₃, as H or muonium is observed to be, while DD-PBE0 and HISS put its (+1/−1) level 0.3 eV under β-Ga₂O₃'s conduction edge. In dense amorphous InGaZnO₄ each method makes the lowest H⁺ stabler than the lowest H⁻ up to the conduction edge, in all eight cells, and in HSE06 no neutral atom was stable at any of 58 sites, as measured carriers and muons imply. A hydroxyl beside two trapped electrons, which was searched after that check, is stabler than the cell's lowest H⁺ at the edge in one of them in DD-PBE0 and HISS, and in none in r²SCAN or HSE06. With no bar set, H⁻'s filled level there (at the 50 or so sites where it stood out from the valence band) was on average 27% shallower in HSE06 than a measured state that grows with H but may be OH's, and 3 to 6% deeper in HISS and DD-PBE0. Five of hydrogen's harmonic wavenumbers in crystalline ZnO and In₂O₃ were 5.3% from measured ones in r²SCAN (root mean square, with the stretches' anharmonicity taken out), which just misses our bar of 5%. HSE06's gap of amorphous InGaZnO₄ is 21% under measured ones, and DD-PBE0's and HISS's are 8 to 9% over.", "cell": {"name": "cell 5", "atoms": "In30 Hf10 Zn20 O85", "side_Å": 12.21, "film's_density_g/cm³": 7.16, "defects_per_cm³": "5e+20"}, "table_in_r²SCAN": {"columns": "the O and its metals; and at its lowest minimum, H's distances to that O and to the next in Å, the furthest move of an atom of the film in Å, and the energy. Energies are in eV, over the table's lowest.", "rows": ["60 In3Zn 1.019 1.63 0.7 0.90", "61 InHfZn2 0.968 2.23 1.0 0.71", "62 In3 1.007 1.68 0.7 0.58", "64 In2Zn2 0.993 1.82 0.6 0.93", "65 In2HfZn 0.993 1.78 0.3 0.85", "66 In2Zn2 0.965 2.18 1.2 1.68", "67 In2HfZn 1.075 1.38 0.7 0.70", "68 Hf3 0.972 2.25 0.3 0.98", "69 In3Hf 0.993 1.75 0.8 1.22", "70 InZn3 0.981 1.94 0.8 0.63", "71 In2Hf 0.981 2.06 0.8 0.88", "72 InHfZn2 1.027 1.63 0.8 0.68", "73 In2HfZn 0.975 2.14 0.4 1.04", "74 In2Hf 1.016 1.54 0.8 0.09", "75 In2HfZn 0.975 2.07 1.0 1.01", "76 In2Zn2 0.999 1.84 2.0 0.96", "77 In2Zn2 0.988 1.81 0.9 0.52", "78 InHfZn 0.985 1.77 0.7 0.51", "79 In3Hf 0.995 1.72 0.3 0.53", "80 In2Zn2 1.017 1.61 0.4 0.84", "81 InHf2 1.026 1.53 0.5 0.71", "82 In3Hf 0.983 1.86 0.5 1.35", "83 InHfZn2 0.989 1.77 0.7 1.20", "84 In2Zn2 0.990 1.68 1.0 0.25", "85 In3 0.987 1.78 0.7 0.70", "86 In3Hf 0.997 1.61 0.6 0.52", "87 In3Hf 0.996 1.58 0.6 1.06", "88 In2Hf 0.970 2.43 0.2 0.84", "89 In2Hf 0.981 1.92 0.3 0.51", "90 InHfZn2 0.991 1.62 0.2 1.13", "91 In3Zn 0.992 1.79 1.0 1.04", "92 In2HfZn 0.979 2.00 0.6 1.37", "93 In2Hf 0.989 1.91 0.3 1.02", "94 InHf3 0.995 1.65 0.2 1.36", "95 In2Zn2 0.974 2.19 0.4 1.36", "96 In3Hf 0.997 1.78 0.3 1.26", "97 In2HfZn 1.010 1.68 0.7 0.97", "98 In2Zn2 0.974 2.04 0.6 0.91", "99 HfZn3 0.981 1.82 0.9 0.44", "100 In2Zn 0.969 2.13 0.2 0.47", "101 InZn3 0.988 1.65 0.7 0.49", "102 In3Zn 0.968 2.74 0.5 0.70", "103 In4 1.049 1.41 0.6 0.95", "104 In2Zn2 0.971 2.12 1.1 0.68", "105 In3Zn 1.006 1.63 0.7 0.97", "106 In2HfZn 1.027 1.60 0.6 0.80", "107 In2Hf2 1.030 1.50 0.7 0.83", "108 In3Zn 0.999 1.67 0.7 1.13", "109 In4 1.010 1.57 0.7 0.85", "110 InHfZn2 1.021 1.60 0.8 0.54", "111 InHf2Zn 0.989 1.78 0.4 0.98", "112 In3Zn 1.020 1.52 0.8 0.71", "113 In3Hf 1.015 1.50 0.5 0.88", "114 InZn3 0.971 2.16 1.2 0.92", "115 In2Hf 0.980 1.71 0.2 0.31", "116 In3Zn 0.980 2.19 0.6 0.85", "117 In2HfZn 1.046 1.45 0.7 0.17", "118 In2HfZn2 1.027 1.56 0.4 0.90", "119 In2Hf 0.984 1.90 0.4 0.78", "120 In2HfZn 0.973 2.15 0.5 0.86", "121 In2HfZn 0.987 1.89 0.3 1.20", "122 In2Hf2 0.994 1.61 0.3 1.05", "123 In3Zn 1.010 1.55 0.6 0.64", "124 In2Zn2 0.985 1.83 0.6 1.01", "125 InHfZn 0.977 1.94 0.7 0.24", "126 InHf2Zn 1.006 1.61 0.6 0.83", "127 In3Zn 0.987 1.80 0.4 0.76", "128 InHfZn2 0.986 1.90 2.0 0.71", "129 InHfZn 0.971 1.95 0.5 0.00", "130 In2HfZn 0.994 1.77 1.3 0.93", "131 In3Zn 0.982 1.89 0.6 0.51", "132 In3Hf 0.993 1.86 0.6 1.04", "133 In2Zn2 1.008 1.59 1.1 0.41", "134 HfZn3 1.001 1.65 1.1 1.12", "135 In3Hf 1.019 1.58 0.2 0.64", "136 In3Zn 0.980 2.02 0.5 0.85", "137 InZn3 0.970 2.44 0.7 0.59", "138 InZn3 0.973 1.80 0.8 0.53", "139 InHfZn2 0.970 2.21 0.5 0.94", "140 InHfZn2 0.975 1.99 0.3 0.45", "141 In3Zn 0.984 1.74 0.4 1.19", "142 In3Hf 0.995 1.73 0.4 1.48", "143 Hf3Zn 0.973 2.10 0.4 1.32", "144 In2Hf 0.968 2.42 0.7 0.44"], "mean_eV": 0.82, "standard_deviation_eV": 0.32, "mean_by_metals_eV": {"InHfZn": "0.25 at 3 sites", "In2Hf": "0.61 at 8 sites", "InZn3": "0.63 at 5 sites", "InHfZn2": "0.79 at 8 sites", "In3Zn": "0.85 at 12 sites", "In2Zn2": "0.87 at 11 sites", "In2HfZn": "0.90 at 11 sites", "In3Hf": "1.00 at 10 sites"}}, "O_on_which_no_minimum_was_kept": {"In2Hf": 1}, "cell's_gap_eV": {"r²SCAN": 1.5, "HSE06": 2.53, "DD-PBE0": 3.25, "HISS": 3.4, "HSE06, relaxed": 2.57}, "lowest_at_charge_+1": [{"site": "O 129 (InHfZn)", "its_metals_in_the_perfect_film_(and_how_many_O_each_has)": "Zn at 1.85 Å (4 O), Hf at 2.04 Å (6 O), In at 2.27 Å (5 O)", "hydrogen_is": "a hydroxyl", "hydrogen": [{"nearest_O_Å": 0.971, "next_O_Å": 1.95, "between_those_O_Å": 2.84, "nearest_O's_metals": "Zn at 1.90 Å (4 O), Hf at 2.23 Å (7 O)", "Bader_charge_e": 0.58}], "H's_wavenumbers_cm⁻¹": [3590, 1041, 681], "film's_change": {"furthest_move": "O by 0.48 Å", "bonds_broken": "1 In–O and 1 Zn–O", "bonds_made": "1 Hf–O and 1 Zn–O"}, "atoms_within_3.5_Å_xyz": "H 0.00 0.00 0.00; O 0.53 -0.49 -0.65; O -0.91 0.11 1.72; Zn 2.19 -0.89 0.17; O -1.92 -0.06 -1.52; In -2.39 -1.09 0.35; O 0.12 2.66 0.36; Hf -0.23 -0.39 -2.75; O 0.21 1.70 -2.21; In 0.34 -1.71 2.32; O -1.02 -2.64 0.86; In 1.68 2.30 -0.85; In -1.50 2.40 -1.13; In -0.15 2.12 2.30; O 2.23 -0.77 2.12; O 3.07 0.84 -0.57; Zn -0.01 -3.29 -0.80; O 0.18 -2.38 -2.55", "formation_energy_eV": {"r²SCAN": -0.9, "HSE06": -0.73, "DD-PBE0": -0.41, "HISS": -0.41, "HSE06, relaxed": -0.69}}, {"site": "O 74 (In2Hf)", "its_metals_in_the_perfect_film_(and_how_many_O_each_has)": "Hf at 2.01 Å (7 O), In at 2.10 Å (6 O), In at 2.22 Å (7 O)", "hydrogen_is": "a hydroxyl", "hydrogen": [{"nearest_O_Å": 1.016, "next_O_Å": 1.55, "between_those_O_Å": 2.55, "nearest_O's_metals": "Hf at 2.19 Å (6 O), In at 2.24 Å (6 O), In at 2.49 Å (7 O)", "Bader_charge_e": 0.62}], "H's_wavenumbers_cm⁻¹": [2709, 1190, 992], "film's_change": {"furthest_move": "Zn by 0.82 Å", "move_over_0.5_Å": "1 Zn, 1 O and 2 In", "bonds_broken": "1 In–O and 2 Zn–O", "bonds_made": "1 In–O and 1 Zn–O"}, "atoms_within_3.5_Å_xyz": "H 0.00 0.00 0.00; O 0.37 0.17 -0.93; O -0.84 -0.28 1.27; Hf -1.12 1.69 -1.43; Zn 0.76 -0.54 2.33; O -0.18 -2.54 -0.81; In 1.82 -1.85 -0.85; O -1.13 2.47 0.50; In -1.76 -2.10 0.48; O 1.79 -1.86 1.35; Zn 0.23 2.27 1.87; In 2.14 1.42 -1.51; In -2.45 0.97 1.81; O 0.59 2.79 -1.53; O -3.07 1.09 -0.74; O 1.69 1.26 2.67", "formation_energy_eV": {"r²SCAN": -0.81, "HSE06": -0.7, "DD-PBE0": -0.38, "HISS": -0.49, "HSE06, relaxed": -0.66}}], "lowest_H⁻_at_charge_−1,_from_148_starts": [{"hydrogen_is": "H on metal", "hydrogen": [{"nearest_O_Å": 2.386, "its_metals": "Zn at 1.66 Å (3 O), In at 2.03 Å (6 O), In at 2.04 Å (5 O)", "Bader_charge_e": -0.44}], "H's_wavenumbers_cm⁻¹": [1427, 1116, 654], "film's_change": {"furthest_move": "O by 1.54 Å", "move_over_0.5_Å": "1 O", "bonds_broken": "1 In–O and 1 Zn–O", "bonds_made": "2 In–O"}, "atoms_within_3.5_Å_xyz": "H 0.00 0.00 0.00; Zn -0.40 0.05 -1.61; In -1.86 0.23 0.77; In 2.03 -0.26 0.03; O -0.77 2.08 0.87; O 1.38 -2.06 0.87; O -0.74 -1.95 -1.61; O 1.46 -0.35 -2.25; O -0.38 -0.12 2.71; O -1.89 -1.94 1.36; In 0.67 1.83 2.41; O -1.41 1.38 -2.41; O 2.22 0.31 2.20; In -0.36 -3.13 0.21; O 2.91 1.52 -0.36; O -3.22 -0.94 -0.89", "formation_energy_eV": {"r²SCAN": 0.66, "HSE06": 0.53, "DD-PBE0": 0.2, "HISS": 0.13, "HSE06, relaxed": 0.5}}, {"hydrogen_is": "H on metal", "hydrogen": [{"nearest_O_Å": 2.35, "its_metals": "In at 1.85 Å (5 O), In at 2.01 Å (6 O)", "Bader_charge_e": -0.45}], "H's_wavenumbers_cm⁻¹": [1512, 778, 604], "film's_change": {"furthest_move": "O by 0.30 Å"}, "atoms_within_3.5_Å_xyz": "H 0.00 0.00 0.00; In -1.40 1.10 -0.51; In 1.46 -0.80 1.13; O 0.86 -1.97 -0.95; O -0.16 2.61 0.45; O 2.51 0.93 0.06; O 0.16 -0.08 2.71; O -2.44 -0.84 -1.10; O -2.26 0.78 1.48; In -1.10 -2.54 -0.50; O 0.52 -2.67 1.76; In -0.04 2.08 2.56; O -1.25 1.84 -2.45; O -2.05 -2.24 1.37", "formation_energy_eV": {"r²SCAN": 0.66, "HSE06": 0.52, "DD-PBE0": 0.19, "HISS": 0.13, "HSE06, relaxed": 0.49}}], "level_(+1/−1)_with_H⁻_alone_at_−1,_from_the_conduction_edge_eV": {"r²SCAN": 0.78, "HSE06": 0.62, "DD-PBE0": 0.3, "HISS": 0.31, "HSE06, relaxed": 0.59}, "methods_agree_on_its_sign": true, "lowest_hydroxyls_beside_two_trapped_electrons_at_charge_−1,_from_275_starts": [{"hydrogen_is": "a hydroxyl", "hydrogen": [{"nearest_O_Å": 0.972, "next_O_Å": 1.88, "between_those_O_Å": 2.73, "nearest_O's_metals": "Zn at 1.91 Å (4 O), Hf at 2.20 Å (7 O)", "Bader_charge_e": 0.58}], "trapped_electrons": {"of_the_highest_filled_level": "In with 4 O has 22% (and gains 0.73 e), In with 5 O has 13% (and gains 0.41 e)", "closest_of_those_metals": "In–In at 2.95 Å, against 3.55 in the perfect film"}, "H's_wavenumbers_cm⁻¹": [3559, 1070, 667], "film's_change": {"furthest_move": "O by 2.22 Å", "move_over_0.5_Å": "3 O, 1 In and 1 Zn", "bonds_broken": "3 In–O and 2 Zn–O", "bonds_made": "1 In–O and 2 Zn–O"}, "atoms_within_3.5_Å_xyz": "H 0.00 0.00 0.00; O 0.50 -0.57 -0.61; O -0.91 0.04 1.65; Zn 2.21 -0.61 0.25; O -1.90 -0.03 -1.54; In -2.35 -1.08 0.38; O 0.17 1.81 -2.00; Hf -0.16 -0.36 -2.69; In 0.38 -1.70 2.28; O -1.01 -2.69 0.88; In 0.09 2.24 2.09; In 1.46 2.68 -0.47; In -1.75 2.31 -1.30; O 2.94 1.05 -0.56; O 2.29 -0.73 2.19; Zn 0.08 -3.32 -0.76; O 0.25 -2.36 -2.52", "formation_energy_eV": {"r²SCAN": -0.28, "HSE06": -0.41, "DD-PBE0": -0.74, "HISS": -0.58, "HSE06, relaxed": -0.46}, "notes": ["It was relaxed from a minimum that the search at a single site met, and then tested and converged like the others.", "The film doesn't go back once this form is undone, but in r²SCAN stays 1.48 eV over where it began, which could hide a gain of its own."]}, {"hydrogen_is": "a hydroxyl", "hydrogen": [{"nearest_O_Å": 0.984, "next_O_Å": 1.77, "between_those_O_Å": 2.73, "nearest_O's_metals": "Zn at 2.08 Å (4 O), In at 2.25 Å (6 O), In at 2.34 Å (5 O)", "Bader_charge_e": 0.59}], "trapped_electrons": {"of_the_highest_filled_level": "In with 4 O has 21% (and gains 0.65 e), In with 5 O has 17% (and gains 0.47 e)", "closest_of_those_metals": "In–In at 2.91 Å, against 3.55 in the perfect film"}, "H's_wavenumbers_cm⁻¹": [3291, 1076, 852], "film's_change": {"furthest_move": "O by 2.43 Å", "move_over_0.5_Å": "3 O, 1 Zn and 1 In", "bonds_broken": "3 In–O and 2 Zn–O", "bonds_made": "2 In–O and 2 Zn–O"}, "atoms_within_3.5_Å_xyz": "H 0.00 0.00 0.00; O 0.20 -0.41 -0.87; O -0.76 0.82 1.37; Zn -2.11 -0.34 0.45; Zn -1.05 0.34 -2.36; In 2.40 -0.08 -1.23; In 1.05 2.13 1.42; In 0.61 -2.71 -0.94; O -2.40 -0.97 -1.42; O 2.48 -1.72 0.34; Zn -0.35 0.02 3.13; O 2.83 1.48 0.11; O 1.53 1.43 -2.44; O 1.72 0.51 2.70; O 0.36 -1.89 2.73; O -3.18 1.26 0.08; O 0.66 3.41 -0.22; Zn -2.06 2.47 1.36", "formation_energy_eV": {"r²SCAN": -0.12, "HSE06": -0.34, "DD-PBE0": -0.67, "HISS": -0.66, "HSE06, relaxed": -0.36}, "notes": ["The film doesn't go back once this form is undone, but in r²SCAN stays 1.48 eV over where it began, which could hide a gain of its own."]}, {"hydrogen_is": "a hydroxyl", "hydrogen": [{"nearest_O_Å": 0.972, "next_O_Å": 2.02, "between_those_O_Å": 2.95, "nearest_O's_metals": "Zn at 1.97 Å (3 O), Hf at 2.24 Å (7 O)", "Bader_charge_e": 0.58}], "trapped_electrons": {"of_the_highest_filled_level": "Zn with 3 O has 18% (and gains 0.45 e), In with 5 O has 15% (and gains 0.47 e)", "closest_of_those_metals": "Zn–In at 2.53 Å, against 2.84 in the perfect film"}, "H's_wavenumbers_cm⁻¹": [3571, 1001, 742], "film's_change": {"furthest_move": "O by 1.63 Å", "move_over_0.5_Å": "3 O and 1 In", "bonds_broken": "3 In–O and 3 Zn–O", "bonds_made": "2 In–O and 2 Zn–O"}, "atoms_within_3.5_Å_xyz": "H 0.00 0.00 0.00; O 0.59 -0.36 -0.69; O -1.14 0.08 1.66; Zn 1.76 -1.53 0.36; O -1.99 -0.03 -1.52; In -2.46 -1.08 0.36; O 0.01 2.73 0.43; Hf -0.33 -0.30 -2.74; O 0.11 1.79 -2.20; In 1.55 2.32 -0.79; In 0.70 -1.26 2.64; In -1.57 2.51 -1.11; In -0.02 2.07 2.39; O 1.55 0.71 2.68; O -1.55 -2.99 0.48; O 3.18 1.16 -0.81; Zn -0.21 -3.35 -0.94; O 0.04 -2.32 -2.61", "formation_energy_eV": {"r²SCAN": 0.06, "HSE06": -0.13, "DD-PBE0": -0.46, "HISS": -0.41, "HSE06, relaxed": -0.18}}], "that_level_with_the_lower_of_H⁻_and_a_hydroxyl_beside_two_trapped_electrons_eV": {"r²SCAN": 0.31, "HSE06": 0.16, "DD-PBE0": -0.16, "HISS": -0.09, "HSE06, relaxed": 0.12}, "methods_agree_on_that_one's_sign": false, "notes": ["The defect was undone at 62 minima of charge +1, and gains of up to 0.15 eV were added back at 2 of all 303."], "run_times": ["rough r²SCAN relaxations of a search, in our DFT code, 146 runs (145 to 146 atoms): 81 to 2,554 s each on 4 vCPUs (AMD EPYC, Intel Xeon).", "r²SCAN single points at the search's sites, with the search for lower states, in our DFT code, 5 runs (146 atoms): 14 to 194 s each on one H100.", "r²SCAN relaxation and single point, in our DFT code, 14 runs (145 to 146 atoms): 256 to 1,004 s each on 8 vCPUs (AMD EPYC, Intel Xeon).", "single points in HSE06, DD-PBE0, HISS, with the search for lower states, in our DFT code, 22 runs (145 to 146 atoms): 41 to 88 s each on one H100.", "HSE06 relaxation and single point, in our DFT code, 12 runs (145 to 146 atoms): 21 to 34 s each on one H100.", "single points in r²SCAN, HSE06, DD-PBE0, HISS, with the search for lower states, in our DFT code (145 atoms): 112 s on one H100.", "single points in HSE06, with the search for lower states, in our DFT code (145 atoms): 43 s on one H100.", "the whole cell's rough r²SCAN force constants, by finite differences, in our DFT code, 16 runs (146 atoms): 111 to 148 s each on one H100.", "r²SCAN saddle search and single point, in our DFT code, 10 runs (146 atoms): 208 to 818 s each on 8 vCPUs (AMD EPYC, Intel Xeon).", "HSE06 saddle search and single point, in our DFT code, 10 runs (146 atoms): 31 to 44 s each on one H100.", "the molecule H₂ in each method, in our DFT code (2 atoms): 128 s on 8 vCPUs (AMD EPYC).", "r²SCAN force constants by finite differences, in our DFT code, 11 runs (146 atoms): 225 to 1,139 s each on 8 vCPUs (AMD EPYC, Intel Xeon)."]}